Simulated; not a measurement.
{"formula": "Rb2LiLaCl6", "space_group": "Fm-3m", "property": "orbital make-up of the electronic states", "method": {"name": "r²SCAN+rVV10, with Löwdin's projections of the states", "program": "our DFT code", "known_error": "In our tests on 61 crystals, our DFT code and VASP agreed within 0.05 eV on a centre and 1 point on a share nine times in ten, but another choice of orbitals often changes a share by 10 to 60% of itself, and typically moves a centre by 0.1 eV, or by 0.3 for an early metal's d and 0.7 for a metal's p."}, "notes": ["Our DFT code projects the states on free atoms' orbitals, made orthogonal by Löwdin's method, and our own script averages over energy, so counts and shares are approximate.", "A shell's centre is the mean energy of the middle 80% of its filled states, over all its element's atoms, and its marks are the means around their 10% and 90% points. Its count includes its share of the bonds, so a formally empty shell has one too.", "Energies are from the valence-band top, and states are counted down to −12 eV, or −17 for Rb 4p, La 5d and Cl 3p. A shell may have gaps between its marks, so its centre is a mean and needn't be a level. Weight in a distant band can pull a mark far out, and the centre too.", "The shares of the highest filled and the lowest empty state are means over any states that are degenerate with them. Those within 0.3 eV can differ, since a flatter band nearby can outweigh that state.", "The rest of the states lies in shells that aren't named, such as most elements' outer s, or in no orbital, as between the atoms. Most metals' empty p shells aren't projected on, so their neighbours' counts and shares take in part of that weight.", "The d shell of La is wide enough to take in part of the neighbours' states, so its weight in the filled states can be too high.", "The f shell of La is empty in the free atom, so its count is mixed in from other states, and its weight in the filled states depends much on the projection.", "r²SCAN puts the empty f levels of La too low, so their share of the lowest empty states can be too high.", "These states are calculated without spin–orbit coupling, which would split Rb 4p.", "The remaining notes are on the crystal's structure and ground state.", "The gap of a halide in r²SCAN+rVV10 is typically 25 to 35% too narrow, by our tests."], "values": {"filled_shells": {"Rb 4p": {"electrons_per_atom": 6.0, "centre_eV": -8.81, "lower_mark_eV": -8.8, "upper_mark_eV": -8.8}, "La 5d": {"electrons_per_atom": 1.7, "centre_eV": null, "lower_mark_eV": null, "upper_mark_eV": -0.9}, "La 4f": {"electrons_per_atom": 0.2, "centre_eV": -0.67, "lower_mark_eV": -1.6, "upper_mark_eV": -0.3}, "Cl 3p": {"electrons_per_atom": 5.6, "centre_eV": -1.04, "lower_mark_eV": -2.1, "upper_mark_eV": -0.3}}, "shares_within_0.3_eV_of_the_valence_band_top_percent": {"Cl 3p": 99, "the rest": 1}, "shares_within_0.3_eV_of_the_conduction_band_bottom_percent": {"La 4f": 96, "Cl 3p": 2, "La 5d": 1, "the rest": 2}, "shares_of_the_highest_filled_state_percent": {"Cl 3p": 100}, "shares_of_the_lowest_empty_state_percent": {"La 4f": 96, "the rest": 4}}, "structure": {"cell": {"a": 10.512}, "sites": [["Rb", "8c", 0.25, 0.25, 0.25], ["Li", "4a", 0, 0, 0], ["La", "4b", 0.5, 0.5, 0.5], ["Cl", "24e", 0.2388, 0, 0]], "relaxed_in": "r²SCAN+rVV10", "starting_structure": "a calculated one from the Alexandria database"}, "ground_state": {"method": "r²SCAN+rVV10", "program": "our DFT code", "energy_above_hull_meV_per_atom": 63, "magnetic_order": "none"}, "notes_on_the_results": {"notes": ["Part of La 5d lies far down, among the s bands, which pull its lower mark down to −13.3 eV, and can pull its centre too, which comes out at −3.25 eV, so neither is given as a value.", "The highest energy at which Rb 4p holds most of the states is −8.74 eV, and the next band begins 6.05 eV above that."]}, "run_times": {"this_property": ["Our DFT code, r²SCAN+rVV10 single point with density of states (10 atoms, 4×4×4 k-mesh, 9×9×9 k-mesh for the density of states): 17 s on 16 vCPUs (Intel Xeon)."]}}